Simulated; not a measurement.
{"formula": "Ca8MgAu2", "space_group": "C2/m", "property": "relaxed structure and formation energy", "method": {"name": "r²SCAN", "program": "dft", "known_error": "On alloys and other crystals with few anions or none in our tests, it missed measured formation enthalpies by 0.05 eV per atom and volumes by 1.5% on average. Its competing phases and elements may have used any of our builds. Put on one zero, their energies agreed within 0.13 meV per atom in nine of ten, but about one magnetic run in fifty ended in another state."}, "notes": ["A learned potential took the relaxation's first steps, and DFT finished it. No distortion of lower symmetry was looked for, except any that an order of spins or orbitals brings, so the crystal may be unstable against one.", "The values with spin–orbit coupling rest on a further run, with no atom moved. All the others leave it out.", "The hull is built from a list of measured and predicted phases of these elements, in the same method. Most of those were relaxed by a learned potential and then loosely by DFT, which in a few left the potential's cell as it was.", "In our tests the cohesive energies of 22 transition metals missed by 0.4 eV per atom on average, and a compound carries its elements' errors in proportion.", "The states at the Fermi level are averaged over about 0.1 eV.", "A label such as Ca1 counts that element's sites, in the structure's order.", "The formation energy is relative to fcc Ca, hcp Mg and fcc Au.", "Our list of phases has no other structure of this formula, so none was compared."], "values": {"formation_energy_eV_per_atom": -0.341, "energy_above_hull_meV_per_atom": 42, "cohesive_energy_eV_per_atom": 2.63, "band_gap_eV": 0.0, "states_at_fermi_level_per_eV_per_atom": 0.7, "unenhanced_sommerfeld_coefficient_mJ_per_K2_per_mol_of_atoms": 1.64, "density_g_per_cm3": 3.31, "volume_Å3_per_atom": 33.7, "magnetic_order": "none", "formation_energy_with_spin_orbit_eV_per_atom": -0.351, "band_gap_with_spin_orbit_eV": 0.0, "states_at_fermi_level_with_spin_orbit_per_eV_per_atom": 0.73, "dimensions_of_bonding": 3, "is_polar": false, "nearest_neighbours_Å": {"Ca–Au": 3.09, "Ca–Mg": 3.42}, "neighbours": {"Ca1": "2 Au at 3.09 Å (145° apart), 1 Mg at 3.42 Å and 8 Ca at 3.69 to 3.91 Å", "Ca2": "2 Au at 3.13 Å (108° apart), 1 Mg at 3.51 Å and 8 Ca at 3.61 to 4.06 Å", "Ca3": "2 Au at 3.11 and 3.12 Å (109° apart), 8 Ca at 3.57 to 4.06 Å and 2 Mg at 3.85 and 3.93 Å", "Mg": "12 Ca at 3.42 to 3.93 Å [cuboctahedron]", "Au": "8 Ca at 3.09 to 3.13 Å [square antiprism]"}, "lowest_mixture_of_other_formulas": [{"formula": "Ca4MgAu", "space_group": "F-43m", "share_of_atoms": 0.545, "formation_energy_eV_per_atom": -0.368, "structure_is_from": "Alexandria"}, {"formula": "Ca5Au2", "space_group": "C2/c", "share_of_atoms": 0.318, "formation_energy_eV_per_atom": -0.573, "structure_is_from": "the Materials Project"}, {"formula": "Ca", "share_of_atoms": 0.136}], "energy_above_that_mixture_meV_per_atom": 42}, "structure": {"cell": {"a": 9.431, "b": 13.773, "c": 5.881, "beta": 103.98}, "sites": [["Ca", "4g", 0, 0.2482, 0], ["Ca", "4i", 0.382, 0, 0.2006], ["Ca", "8j", 0.1951, 0.1317, 0.584], ["Mg", "2a", 0, 0, 0], ["Au", "4h", 0, 0.3161, 0.5]], "relaxed_in": "r²SCAN", "before_relaxation": {"source": "a calculated one from the Alexandria database", "space_group": "C2/m", "cell": {"a": 9.419, "b": 13.858, "c": 5.883, "beta": 104.43}, "sites": [["Ca", "4g", 0, 0.2462, 0], ["Ca", "4i", 0.3817, 0, 0.1976], ["Ca", "8j", 0.1962, 0.1303, 0.5844], ["Mg", "2a", 0, 0, 0], ["Au", "4h", 0, 0.3156, 0.5]]}}, "notes_on_the_results": {"notes": ["No moments survive from a start with parallel spins. The first, coarse run had moments, which died in the relaxation."]}, "run_times": {"relaxation_and_ground_state": ["The learned potential PET-MAD, first guess at the structure, which DFT may not use (11 atoms): 13 s on 4 vCPUs (AMD EPYC).", "r²SCAN single point, 2 runs (11 atoms): 18 s (96 k-points, light settings) and 24 s (24 k-points, spin-polarised) on 4 vCPUs (AMD EPYC).", "r²SCAN single point, 2 runs (11 atoms): 14 s (288 k-points) and 15 s (96 k-points, spin-polarised, light settings) on 16 vCPUs (AMD EPYC).", "r²SCAN relaxation, 2 runs (11 atoms, 120 k-points, spin-polarised, 5 steps): 33 to 38 s each on 16 vCPUs (AMD EPYC).", "r²SCAN single point with band energies (11 atoms, 150 k-points, bands at 188 k-points): 17 s on 16 vCPUs (AMD EPYC).", "r²SCAN single point with density of states (11 atoms, 54 k-points, 432-point k-mesh for the density of states): 12 s on 16 vCPUs (AMD EPYC).", "r²SCAN+SOC single point with density of states (11 atoms, 54 k-points, 432-point k-mesh for the density of states): 46 s on 16 vCPUs (AMD EPYC).", "Together these used 50 vCPU-minutes."]}}